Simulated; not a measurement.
{"formula": "Tb2Cr2C3", "space_group": "C2/m", "property": "relaxed structure and formation energy", "method": {"name": "r²SCAN", "program": "our DFT code", "known_error": "On magnetic metals in our tests, it missed measured formation enthalpies by 0.08 eV per atom and volumes by 2% on average. Its competing phases and elements may have used any of our builds. Put on one zero, their energies agreed within 0.13 meV per atom in nine of ten, but about one magnetic run in fifty ended in another state."}, "notes": ["A learned potential took the relaxation's first steps, and DFT finished it. No distortion of lower symmetry was looked for, except any that an order of spins or orbitals brings, so the crystal may be unstable against one.", "The hull is built from a list of measured and predicted phases of these elements, in the same method. Most of those were relaxed by a learned potential and then loosely by DFT, which in a few left the potential's cell as it was.", "The states at the Fermi level are averaged over about 0.1 eV.", "A label such as C1 counts that element's sites, in the structure's order.", "Our list of phases has no other structure of this formula, so none was compared.", "Tb is calculated as trivalent, with its 4f electrons held in the core, so their moment and levels are left out. Its PAW file is pslibrary's, regenerated with an added f projector that was set by agreement with VASP.", "Holding 4f in the core leaves false steps in formation energy from one lanthanide to the next. The energy above the hull mostly cancels these steps. r²SCAN puts the magnetic metals Cr, Fe and Co too low in energy beside many of their compounds, so one that has been made can seem unstable, most of all where that element is among its competing phases. In our tests, the formation energies of CoSb, Co₂P, Zr₂Co, HfCo₂, FeGe, FeSi and Cr₃Si lay about 0.1 to 0.2 eV per atom above measured ones, but those of Pt's alloys with Cr or Fe (CrPt₃, FePt, FePt₃ and Fe₃Pt) lay about as far below. A frozen 4f shell overstates the lanthanides' contraction.", "r²SCAN can give a metal moments that are too large, or that the real one lacks, and can choose the wrong order."], "values": {"formation_energy_eV_per_atom": -0.351, "energy_above_hull_meV_per_atom": 0, "band_gap_eV": 0.0, "states_at_fermi_level_per_eV_per_atom": 0.43, "unenhanced_sommerfeld_coefficient_mJ_per_K2_per_mol_of_atoms": 1.02, "density_g_per_cm3": 8.01, "volume_Å3_per_atom": 13.56, "magnetic_order_without_4f_moments": "antiferromagnetic", "kind_of_order_is_decided_in_this_method": true, "net_moment_without_4f_moments_μB_per_formula_unit": 0.0, "dimensions_of_bonding": 3, "is_polar": false, "nearest_neighbours_Å": {"Cr–C": 1.88, "Tb–C": 2.48}, "neighbours": {"Tb": "5 C (1 at 2.48, 2 at 2.49 and 2 at 2.70 Å), 5 Cr (1 at 3.01, 2 at 3.08 and 2 at 3.15 Å) and 6 Tb at 3.36 to 3.62 Å [1 more C at 3.19 Å]", "Cr": "4 C (1 at 1.88, 2 at 1.97 and 1 at 1.99 Å), 2 Cr at 2.62 Å and 5 Tb (1 at 3.01, 2 at 3.08 and 2 at 3.15 Å)", "C1": "2 Cr at 1.88 Å (180° apart) and 4 Tb at 2.49 Å", "C2": "3 Cr (2 at 1.97 and 1 at 1.99 Å) and 3 Tb (1 at 2.48 and 2 at 2.70 Å)"}, "lowest_mixture_of_other_formulas": [{"formula": "Tb3Cr2C6", "space_group": "P6_3/m", "share_of_atoms": 0.524, "formation_energy_eV_per_atom": -0.378, "structure_is_by_analogy": true}, {"formula": "Tb3CrC3", "space_group": "Cmcm", "share_of_atoms": 0.333, "formation_energy_eV_per_atom": -0.42, "structure_is_from": "Alexandria"}, {"formula": "Cr", "share_of_atoms": 0.143}], "energy_above_that_mixture_meV_per_atom": -13}, "structure": {"cell": {"a": 10.386, "b": 3.405, "c": 5.572, "beta": 105.56}, "sites": [["Tb", "4i", 0.3951, 0, 0.6824], ["Cr", "4i", 0.1567, 0, 0.8916], ["C", "2a", 0, 0, 0], ["C", "4i", 0.2881, 0, 0.2266]], "relaxed_in": "r²SCAN", "before_relaxation": {"source": "a calculated one from the Materials Project", "space_group": "C2/m", "cell": {"a": 10.396, "b": 3.401, "c": 5.565, "beta": 105.47}, "sites": [["Tb", "4i", 0.3955, 0, 0.6835], ["Cr", "4i", 0.1568, 0, 0.8893], ["C", "2a", 0, 0, 0], ["C", "4i", 0.288, 0, 0.2271]]}}, "measured": ["The measured magnetic order of its Tb atoms is antiferromagnetic, at 1.8 K, by neutron diffraction, on a powder (Reehuis et al., Journal of Magnetism and Magnetic Materials, 2002). The calculation holds the 4f electrons of Tb in the core, and so leaves out their moments.", "The measured ordered moment of its Tb atoms is 8.81 μB, at 1.8 K, by neutron diffraction, on a powder (Reehuis et al., Journal of Magnetism and Magnetic Materials, 2002). The calculation holds the 4f electrons of Tb in the core, and so leaves out their moments.", "The measured Néel temperature of its Tb atoms is 49 K, by neutron diffraction, on a powder (Reehuis et al., Journal of Magnetism and Magnetic Materials, 2002). The calculation holds the 4f electrons of Tb in the core, and so leaves out their moments.", "A real order can be non-collinear, or repeat over a longer distance than any of the few arrangements that are calculated."], "notes_on_the_results": {"notes": ["Through its 5 C, Tb shares edges with 5 Tb and 3 Cr, and corners with 2 Tb (Tb–C–Tb 180°) and 7 Cr. Through its 4 C, Cr shares edges with 3 Tb and 2 Cr, and corners with 7 Tb and 3 Cr (Cr–C–Cr 120 to 180°).", "The formation energy is relative to hcp Tb (taken without spin, though weak 5d moments would lower that metal by about 20 meV per atom in r²SCAN with 4f frozen), antiferromagnetic bcc Cr and graphite.", "The relaxed crystal is itself among the listed phases, one from the Materials Project, and the Materials Project or the COD lists a sample in its space group."]}, "run_times": {"relaxation_and_ground_state": ["The learned potential PET-OMat, first guess at the structure, which DFT may not use (7 atoms): 9 s on 4 vCPUs (AMD EPYC).", "Our DFT code, r²SCAN single point, 2 runs (7 atoms): 10 s (108 k-points, spin-polarised) and 18 s (560 k-points, light settings) on 4 vCPUs.", "Our DFT code, r²SCAN single point, 17 runs (spin-polarised): from 5 s (7 atoms, 450 k-points, light settings) to 20 s (14 atoms, 486 k-points) on 16 vCPUs (AMD EPYC), summing to 3.3 min.", "Our DFT code, r²SCAN relaxation, 4 runs (spin-polarised): from 17 s (7 atoms, 432 k-points, 6 steps) to 33 s (14 atoms, 225 k-points, 11 steps) on 16 vCPUs (AMD EPYC), summing to 95 s.", "Our DFT code, r²SCAN single point, 9 runs (spin-polarised, light settings): from 17 s (14 atoms, 216 k-points) to 98 s (14 atoms, 288 k-points) on 16 vCPUs (AMD EPYC), summing to 6.3 min.", "Our DFT code, r²SCAN single point with band energies (14 atoms, 486 k-points, bands at 335 k-points, spin-polarised): 36 s on 16 vCPUs (AMD EPYC).", "Together these used 3.2 vCPU-hours."]}}